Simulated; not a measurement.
{"formula": "AgAuGa4", "space_group": "P4/mmm", "property": "Mössbauer parameters", "of": {"nucleus": "197Au"}, "method": {"name": "r²SCAN", "program": "dft", "known_error": "Those of linear gold(I) were 11 to 38% too small, and those of square-planar gold(III) up to 1.9 mm/s off, most of all where the measured one is near zero."}, "notes": ["Spin–orbit coupling is left out, which can move the gradients at and beside Au. In our tests it moved some heavy elements' by next to nothing, and Bi's in Bi₂Se₃ by over half.", "The line was fitted to shifts from −1.47 to +2.45 mm/s, so one outside that range may be further off."], "values": {"sites": {"Au": {"isomer_shift_mm_per_s": null, "quadrupole_splitting_mm_per_s": 0.25, "Vzz_1e21_V_per_m2": 2.35, "asymmetry": 0, "Vzz_axis": "along c"}}}, "structure": {"cell": {"a": 4.326, "c": 6.117}, "sites": [["Ag", "1a", 0, 0, 0], ["Au", "1d", 0.5, 0.5, 0.5], ["Ga", "4i", 0, 0.5, 0.2516]], "relaxed_in": "r²SCAN", "starting_structure": "a calculated one from the Alexandria database"}, "ground_state": {"method": "r²SCAN", "program": "dft", "energy_above_hull_meV_per_atom": 45, "magnetic_order": "none"}, "notes_on_the_results": {"notes": ["The parameters are for atoms at rest. Velocities are for the γ ray of 77.3 keV. The splitting has the sign of eQVzz, for the ground level's tabulated quadrupole moment Q of +547 mb (Stone, IAEA, INDC(NDS)-0833, 2021).", "At Au the isomer shift comes out as +4.21 mm/s.", "At Au, a coarser mesh of k-points changes the quadrupole splitting by 0.02 mm/s.", "By Löwdin's projections in the DFT code, Au's d orbitals hold 9.50 electrons, and dxy + dx²−y² − (dxz + dyz)/2 − dz² is 0.00, with z along the axis of Vzz. These counts move charge from anions to cations, so they compare only between sites with like neighbours, and to about 0.03 electron. A positive imbalance makes Vzz more positive, but uneven p orbitals, which aren't counted, often outweigh it.", "The isomer shift is against a source in Pt, from the density at the nucleus by a straight line that is fitted to the measured shifts of 12 sites. It misses those by nearly a fifth of their range, so the shift isn't given as a value."]}, "run_times": {"this_property": ["r²SCAN single point with electric field gradients (6 atoms, 3,528 k-points): 23 s on 4 vCPUs (Intel Xeon).", "r²SCAN single point with electric field gradients on a coarser k-mesh as a check (6 atoms, 1,694 k-points): 15 s on 4 vCPUs (Intel Xeon).", "r²SCAN single point (6 atoms, 768 k-points): 15 s on 4 vCPUs (AMD EPYC).", "Together these used 3.5 vCPU-minutes."]}}